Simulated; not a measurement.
{"formula": "ZnBeTe2", "space_group": "Pmn2_1", "property": "spontaneous polarisation and its reversal", "method": {"name": "r²SCAN+rVV10, by the Berry phase along a path from a relaxed non-polar structure, at 0 K", "program": "The DFT code, with our own scripts for that structure, the path, the branch and the barrier", "known_error": "In our tests on 22 ferroelectric phases, the polarisation at 0 K was typically 28% from the one measured at finite temperature and usually too high, by half or more in all five with barriers under 5 meV per atom. At worst it was 6.6 times the measured one in SrBi₂Ta₂O₉ and 3.5 times in Sn₂P₂S₆, or 1.9 and 2.3 times other published values, which we took up only after seeing those misses. No measurement tests the barrier or the field."}, "notes": ["The polarisation is the change from the reference, a non-polar structure halfway to the reversed crystal, on the one branch that the Berry phase follows over 7 points of a path from there to the crystal, which are interpolated and not relaxed. It is the charge that this route carries, and one that moves other atoms, or turns whole molecules, can give another size or the opposite sign.", "The reference was relaxed with its symmetry held, and is given with its own axes, origin and order of sites.", "The shifts of the crystal's sites run from the reference to the crystal, and are measured from the mean of the Te atoms.", "The reference is the top of the path. Another route could be easier.", "The ideal field comes from the path's steepest slope of the energy against the polarisation, with the whole crystal turning over at once. Real crystals switch at far lower fields, by moving the walls between domains, if they don't break down first.", "Of four far references that were found, DFT was given only the two that a learned potential, PET-OMat, chose after relaxing each itself. No value here is the potential's.", "The values leave out spin–orbit coupling.", "The remaining notes are on the crystal's structure and ground state.", "The gap in r²SCAN+rVV10 is typically 20 to 30% too narrow, by our tests.", "With spin–orbit coupling a gap in r²SCAN+rVV10 is usually too narrow, so it needn't be nearer the real one than the gap without."], "caution": "Some of these results are doubtful; see the notes after them.", "values": {"spontaneous_polarisation_μC_per_cm2": 54.4, "switching_barrier_upper_bound_meV_per_atom": 241, "polar_well_depth_upper_bound_meV_per_atom": 241, "ideal_switching_field_upper_bound_MV_per_cm": 40.0, "its_components_along_the_axes_μC_per_cm2": {"c": 54.4}, "quanta_between_branches_μC_per_cm2": {"c": 54.1}, "shifts_along_the_polarisation_Å": {"Zn": 0.86, "Be": 0.84, "Te1": 0.07, "Te2": -0.07}, "reference_band_gap_eV": 1.57, "reference_energy_above_the_crystal_meV_per_atom": 241, "reference_structure": {"space_group": "Pmmn", "origin_choice": 2, "cell": {"a": 4.216, "b": 7.229, "c": 7.339}, "sites": [["Zn", "2a", 0.25, 0.25, 0.0896], ["Be", "2b", 0.25, 0.75, 0.4174], ["Te", "2a", 0.25, 0.25, 0.4348], ["Te", "2b", 0.25, 0.75, 0.0989]]}}, "structure": {"cell": {"a": 4.121, "b": 7.19, "c": 6.796}, "sites": [["Zn", "2a", 0, 0.0901, 0], ["Be", "2a", 0, 0.4222, 0.4972], ["Te", "2a", 0, 0.1013, 0.3837], ["Te", "2a", 0, 0.4316, 0.8623]], "relaxed_in": "r²SCAN+rVV10", "starting_structure": "a calculated one from the Alexandria database"}, "ground_state": {"method": "r²SCAN+rVV10", "program": "dft", "energy_above_hull_meV_per_atom": 24, "magnetic_order": "none"}, "notes_on_the_results": {"notes": ["The path has a gap at every point that was calculated.", "The search went on to far references, which take a large shear, or a shift of over 1.2 Å for some atom or 0.56 Å as a root mean square. Their paths' values are printed only for comparison, since a real crystal may well not switch by so long a route.", "A far one, in space group Pnnm, lies 417 meV per atom above the crystal. Its unrelaxed path's barrier is 417 meV per atom, and it carries 53.8 μC/cm²."]}, "run_times": {"this_property": ["r²SCAN+rVV10 relaxation, 4 runs (8 atoms): from 14 s (54 k-points, 4 steps) to 27 s (54 k-points, 16 steps) on 4 vCPUs (AMD EPYC), summing to 78 s.", "r²SCAN+rVV10 relaxation, 3 runs (8 atoms): from 9 s (168 k-points, 5 steps) to 17 s (48 k-points, 16 steps) on 16 vCPUs (AMD EPYC), summing to 40 s.", "r²SCAN+rVV10 single point with band energies, 4 runs (8 atoms): from 8 s (54 k-points, bands at 8 k-points) to 17 s (54 k-points, bands at 69 k-points) on 4 vCPUs (AMD EPYC), summing to 52 s.", "r²SCAN+rVV10 single point with band energies (8 atoms, 120 k-points, bands at 137 k-points): 8 s on 16 vCPUs (AMD EPYC).", "r²SCAN+rVV10 single point with Berry-phase polarisation, 17 runs (8 atoms): from 39 s (200 k-points) to 2.1 min (420 k-points) on 4 vCPUs (AMD EPYC), summing to 23 min.", "The learned potential PET-OMat, screening of polarisation-switching paths (8 atoms, 4 paths): 71 s on 4 vCPUs (AMD EPYC).", "r²SCAN+rVV10 single point (8 atoms, 180 k-points): 15 s on 4 vCPUs (AMD EPYC).", "r²SCAN+rVV10 single point (8 atoms, 440 k-points): 9 s on 16 vCPUs (AMD EPYC).", "Together these used 2.0 vCPU-hours."]}}